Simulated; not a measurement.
{"formula": "CuGa2(SeO3)4", "space_group": "P2_1/c", "property": "band gap and magnetic moments under pressure", "method": {"name": "r²SCAN+rVV10, from cells of slightly less and more volume with the shape and atoms relaxed, at 0 K", "program": "dft", "known_error": "In our tests of r²SCAN on nine mostly stiff crystals without moments, the gap's dE/d ln V was on average 1.0 eV from the measured one and its dE/dP 7 meV per GPa, though a soft crystal's error per GPa can be many times that, and those tests say nothing of a magnet's slopes."}, "notes": ["Its molecules, chains or layers are only weakly bound to one another, so the modulus, and any slope per GPa, is rough.", "The remaining notes are on the crystal's structure and ground state.", "Without a U, the gap in r²SCAN+rVV10 of a compound with moments on an open d shell can be several times too narrow.", "r²SCAN+rVV10 can choose the wrong magnetic order, or give one to a crystal that really has none."], "caution": "Some of these results are doubtful; see the notes after them.", "values": {"gap_slope_with_pressure_meV_per_GPa": null, "gap_slope_with_log_volume_eV": null, "least_direct_gap_slope_with_log_volume_eV": 0.91, "log_moment_slope_with_log_volume": 0.04, "hydrostatic_bulk_modulus_GPa": 28.6}, "structure": {"cell": {"a": 16.795, "b": 4.558, "c": 14.849, "beta": 115.64}, "sites": [["Cu", "2a", 0, 0, 0], ["Cu", "2b", 0.5, 0, 0], ["Ga", "4e", 0.0802, 0.0848, 0.7288], ["Ga", "4e", 0.4177, 0.6082, 0.1513], ["Se", "4e", 0.1082, 0.6111, 0.9032], ["Se", "4e", 0.1814, 0.5683, 0.6612], ["Se", "4e", 0.318, 0.0972, 0.985], ["Se", "4e", 0.3931, 0.1361, 0.2987], ["O", "4e", 0.0112, 0.7587, 0.8984], ["O", "4e", 0.0423, 0.1047, 0.3013], ["O", "4e", 0.0945, 0.7067, 0.1441], ["O", "4e", 0.1269, 0.0956, 0.0482], ["O", "4e", 0.1449, 0.6257, 0.3513], ["O", "4e", 0.18, 0.1856, 0.2456], ["O", "4e", 0.3162, 0.6728, 0.5647], ["O", "4e", 0.3534, 0.0983, 0.7118], ["O", "4e", 0.3706, 0.567, 0.4229], ["O", "4e", 0.4076, 0.195, 0.5578], ["O", "4e", 0.4563, 0.5767, 0.7568], ["O", "4e", 0.4916, 0.2209, 0.887]], "relaxed_in": "r²SCAN+rVV10", "starting_structure": "a calculated one from the Materials Project"}, "ground_state": {"method": "r²SCAN+rVV10", "program": "dft", "energy_above_hull_meV_per_atom": 0, "band_gap_eV": 1.74, "magnetic_order": "antiferromagnetic", "kind_of_order_is_decided_in_this_method": false}, "notes_on_the_results": {"notes": ["With 2% less and more volume (steps of 0.02 in ln V), and the shape and atoms relaxed, in the same magnetic order, the pressure changes by +0.63 and −0.51 GPa, which is a bulk modulus of 28.6 GPa. Each 1% of volume changes a by 0.48%, b by 0.18% and c by 0.31%, and the angles too.", "The r²SCAN+rVV10 gap changes by −20 meV when squeezed and by +11 meV when stretched. Those make no single slope, as the top of the valence bands moves to another k-point when stretched. The squeezed side alone gives a dE/d ln V of 0.98 eV and the stretched side 0.53, and neither counts as a result.", "The least direct gap changes by −19 meV when squeezed and by +17 meV when stretched, so its dE/d ln V is 0.91 eV and its dE/dP is −31.7 meV per GPa.", "The integral of the spin density's size, which is 0.06 μB per atom, changes by −0.08% when squeezed and by +0.09% when stretched, so d ln m/d ln V is 0.04.", "A slope of under 1 eV in the volume is within the method's error, so even its sign is unsure.", "The remaining notes are on the crystal's structure and ground state.", "The magnetic order is undecided, since the lowest states are too close to rank with confidence.", "The gap depends on the order: in r²SCAN+rVV10 and on the same k-points, another state, with a net moment of 0.5 μB per formula unit, has a gap that is 0.07 eV narrower."]}, "run_times": {"this_property": ["r²SCAN+rVV10 relaxation in a fixed cell, 7 runs (76 atoms, 48 k-points, spin-polarised): from 3.3 min (3 steps) to 26 min (6 steps) on 16 vCPUs, summing to 69 min.", "r²SCAN+rVV10 single point with band energies, 3 runs (76 atoms, 48 k-points, spin-polarised): from 1.9 min (bands at 44 k-points) to 3.1 min (bands at 45 k-points) on 16 vCPUs (AMD EPYC), summing to 7.1 min.", "Together these used 20 vCPU-hours."]}}